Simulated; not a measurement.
{"formula": "TlAmBr3", "space_group": "Cmcm", "property": "effective masses", "method": {"name": "r²SCAN+rVV10 without spin–orbit coupling or phonons, as the bare bands' conductivity masses, averaged over each edge's carriers at 300 K", "program": "The DFT code and BoltzTraP2 26.3.1"}, "notes": ["A carrier's mass is the harmonic mean over directions.", "The distance to the next band is the least at one k-point, among the states within 0.1 eV of the edge.", "A density-of-states mass is that of one band with both spins which would hold as many carriers.", "The moments are held in their order, which a real crystal may have lost at 300 K. Another order, even of nearly the same energy, can halve or double a heavy mass.", "Values are capped at 50 mₑ. A heavier mass is only rough, and the interpolation's noise can make it far too light.", "In reality an actinide's 5f bands are much changed by spin–orbit coupling and by correlation, which are left out, so the figures for any edge that is made of them are only a rough guide.", "Coordinates of k are in the reciprocal axes of the conventional cell.", "The remaining notes are on the crystal's structure and ground state.", "Nearly all the compounds of Am from which the hull is built are copies of like elements' compounds, so a missing competing phase is likelier than usual.", "A partly filled 5f shell has several states in r²SCAN, and a calculation can end in one that is up to 0.1 eV per atom above the lowest, with another gap and another ranking of the magnetic orders. In our tests against measurement, r²SCAN bound trivalent americium too weakly, by about 0.8 eV for each Am atom, and tetravalent by 0.4. So it can make americium divalent where it really isn't.", "The ground state's moments on americium are the spins alone, without the orbital moments that spin–orbit coupling brings. In trivalent americium, the usual kind, the orbital moment cancels the spin, so americium may really have no moment.", "r²SCAN puts the filled 5f levels of americium too high and the empty ones too low, so the real gap may be much wider than r²SCAN's, as it was by 1.5 to 2 eV in our tests of three dioxides.", "With spin–orbit coupling a gap in r²SCAN+rVV10 is usually too narrow, so it needn't be nearer the real one than the gap without.", "r²SCAN+rVV10 can choose the wrong magnetic order, or give one to a crystal that really has none."], "caution": "Some of these results are doubtful; see the notes after them.", "structure": {"cell": {"a": 4.37, "b": 13.938, "c": 11.09}, "sites": [["Tl", "4c", 0, 0.2496, 0.25], ["Am", "4a", 0, 0, 0], ["Br", "4c", 0, 0.9237, 0.25], ["Br", "8f", 0, 0.3584, 0.5551]], "relaxed_in": "r²SCAN+rVV10", "starting_structure": "a guess, made by putting other elements into another crystal's structure, with its cell estimated from like compounds, by learned potentials and a fit to DFT's volumes"}, "values": {"electron_mass_mₑ": 0.39, "electron_masses_by_direction_mₑ": {"along a": 0.27, "along b": 0.48, "along c": 0.54}, "electron_density_of_states_mass_mₑ": 0.25, "effective_density_of_conduction_states_at_300_K_per_cm3": 3.1e+18, "conduction_bottom_at": "zone-boundary point k = (0, 1, 0)", "distance_to_the_next_conduction_band_of_its_spin_eV": 0.54, "distance_to_the_conduction_bottom_of_the_other_spin_eV": 0.34, "hole_mass_mₑ": 4.7, "hole_masses_by_direction_mₑ": {"along a": 2.6, "along c": 4.3, "along b": "over 50"}, "hole_density_of_states_mass_mₑ": 9.1, "effective_density_of_valence_states_at_300_K_per_cm3": 6.9e+20, "valence_top_at": "Γ", "distance_to_the_next_valence_band_of_its_spin_eV": 0.0, "distance_to_the_valence_top_of_the_other_spin_eV": "over 3"}, "ground_state": {"method": "r²SCAN+rVV10", "program": "dft", "energy_above_hull_meV_per_atom": 40, "magnetic_order": "ferromagnetic", "kind_of_order_is_decided_in_this_method": false}, "notes_on_the_results": {"notes": ["Spin–orbit coupling, which is left out, takes much of r²SCAN+rVV10's gap, so the real masses may be far from these, and even several times lighter.", "Holes, whose edge lies at Γ: 2.56 mₑ along a, 4.26 along c and 92 along b, with a harmonic mean of 4.71. Their density-of-states mass, that of one band with both spins which would hold as many carriers as all their valleys do, is 9.15 mₑ. Two bands of one spin meet at the edge, to within 5 meV. The other spin's edge lies about 3.15 eV lower.", "The gap of these bands, 0.47 eV, is well under HSE06's, 1.64, so a light band's mass is probably too light.", "The remaining notes are on the crystal's structure and ground state.", "The magnetic order is undecided, since the lowest states are too close to rank with confidence.", "The gap depends on the order: in r²SCAN+rVV10 and on the same k-points, another state, with opposed spins and no net moment, has a gap that is 0.14 eV wider."], "on_the_method": {"known_error": "We have no test on magnets or on bands as narrow as its holes', whose masses depend strongly on the functional, and whose real carriers often hop as small polarons."}}, "run_times": {"this_property": ["r²SCAN+rVV10 single point with band energies, 7 runs (10 atoms, 160 k-points, spin-polarised): from 52 s (bands at 1 k-point) to 2.3 min (bands at 320 k-points) on 16 vCPUs (Intel Xeon), summing to 11 min.", "BoltzTraP2, band interpolation and Boltzmann transport (10 atoms, 17 bands, 519 irreducible k-points): 16 s on 4 vCPUs (AMD EPYC).", "Together these used 2.9 vCPU-hours."]}}